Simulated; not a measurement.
{"formula": "TiSnO3", "space_group": "R-3", "property": "point defect", "of": {"defect": "Sn on Ti's site"}, "method": {"name": "DD-RSH-CAM supercell at one k-point, with the atoms held where r²SCAN+rVV10 left them after a search in PBEsol, and corrected for its size", "program": "VASP 6.6.1, with our DFT code for the band gap and the permittivities, and pydefect 0.10.1 for the correction"}, "notes": ["Charges from +2 to −2 were calculated, in a supercell of 60 atoms whose images lie 10.1 Å apart. There, at one mean-value k-point, away from Γ, VASP relaxed 17 defect structures with PBEsol, and then, with r²SCAN+rVV10, the best at each charge that the defect held. A relaxation stops, often at its first step in the second functional, once it is predicted to gain under 4 meV more in the first or 8 meV in the second, and that gain is counted. One that runs out of steps may have up to 50 meV left. The size correction (after Kumagai and Oba) uses a static permittivity of 10 to 30 by axis.", "An electron that might trap itself beside it wasn't sought. Only the nearest neighbours are listed, so longer bonds may be left out.", "The remaining notes are on the crystal's structure and ground state.", "The gap in r²SCAN+rVV10 is typically 20 to 30% too narrow, by our tests."], "values": {"host_band_gap_eV": 2.51, "stable_charges": [0], "transition_levels": []}, "structure": {"cell": {"a": 5.061, "c": 20.541}, "sites": [["Ti", "6c", 0, 0, 0.1701], ["Sn", "6c", 0, 0, 0.393], ["O", "18f", 0.0012, 0.3554, 0.5519]], "relaxed_in": "r²SCAN+rVV10", "starting_structure": "a calculated one from the Materials Project"}, "ground_state": {"method": "r²SCAN+rVV10", "program": "our DFT code", "energy_above_hull_meV_per_atom": 27, "magnetic_order": "none"}, "notes_on_the_results": {"notes": ["VASP then ran DD-RSH-CAM on one of the defect's structures and on the perfect cell, with the atoms held. Those are the states that were stable in r²SCAN or might become so, and the hybrid hasn't tested any other charge. The valence-band top is the perfect cell's highest level, moved by r²SCAN's step from its k-point to the true top, and the gap of 2.5 eV is DD-RSH-CAM's by our DFT code. These values leave out spin–orbit coupling, which hardly changes the ground state's gap. DD-RSH-CAM's share of exact exchange falls from 100% at short range to 18% at long range, which is the inverse of the crystal's electronic permittivity, and is half way between at 0.4 Å. Where a band edge is made of d levels whose shell isn't full, DD-RSH-CAM's gap can be far too wide: by 1 to 3 eV in the monoxides from MnO to NiO (Liu et al., 2020, J. Phys.: Condens. Matter 32, 015502). In our tests it is 0.7 eV too wide in TiO₂, whose shell is empty, and in LiCoO₂, whose cobalt has no moment, it is 6.5 eV where HSE06 gives 4.2.", "The defect is neutral at every Fermi level, with no level found in the gap. No positive state was found to be stable in the gap. No negative state was found to be stable in the gap.", "Counting from the valence-band top, the study from r²SCAN+rVV10's energies, in HSE06's gap of 1.9 eV, has no level in the gap.", "At a charge of 0, it has 6 O at 2.04 Å, where Ti had 6 O at 1.92 to 1.99 Å."], "on_the_method": {"known_error": "This sort of defect wasn't checked systematically, but donors' levels deeper than 0.1 eV were 0.4 eV from measured ones on average, and anion vacancies' 0.2 eV."}}, "run_times": {"this_property": ["Our DFT code, r²SCAN DFPT permittivity and Born charges with their ground state (10 atoms, 108 k-points, further k-points of its own for the field's response): 14 s on 16 vCPUs (AMD EPYC).", "Our DFT code, RPA@r²SCAN dielectric matrix at one q-point with its ground state (10 atoms, 4 k-points, 634 empty bands, 150 eV screening cutoff): 9 s on 16 vCPUs (Intel Xeon).", "Our DFT code, DD-RSH-CAM single point (10 atoms, 108 k-points): 30 s on 16 vCPUs (Intel Xeon).", "Our DFT code, DD-RSH-CAM's screened stand-in single point with band energies (10 atoms, 108 k-points, bands at 2 k-points): 65 s on 16 vCPUs (Intel Xeon).", "Our DFT code, r²SCAN single point, 2 runs (10 atoms): 6 s (81 k-points) and 10 s (256 k-points) on 4 vCPUs (AMD EPYC).", "Our DFT code, r²SCAN single point with band energies, 3 runs (10 atoms, 81 k-points): from 8 s (bands at 33 k-points) to 10 s (bands at 69 k-points) on 4 vCPUs (AMD EPYC), summing to 26 s.", "Our DFT code, HSE06 single point with band energies (10 atoms, 108 k-points, bands at 2 k-points): 52 s on 16 vCPUs (Intel Xeon).", "Our DFT code, r²SCAN single point with band energies (10 atoms, 196 k-points, bands at 4 k-points): 5 s on 4 vCPUs (AMD EPYC 9R45).", "Our DFT code, r²SCAN DFPT Γ-point phonons, permittivity and Born charges with their ground state (10 atoms, 108 k-points, further k-points of its own for the field's response): 67 s on 4 vCPUs (Intel Xeon 6975P-C).", "pydefect, finite-size charge corrections, 14 runs: 2 to 4 s each on 4 vCPUs, summing to 33 s.", "Its runs, timed or not, include those on the perfect crystal, and the semilocal search for the defect's structures."]}}